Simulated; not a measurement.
{"formula": "TaON", "space_group": "P2_1/c", "property": "point defect", "of": {"defect": "Ni on Ta's site"}, "method": {"name": "r²SCAN supercell at one k-point, searched from several starting structures in PBEsol, relaxed in VASP, given its energies by single points in our DFT code, corrected for its size, and set against HSE06's band edges, with VASP's changes of energy in a larger supercell of 192 atoms", "program": "VASP 6.6.1 for the supercells' structures, with our DFT code for their energies, our DFT code for the band edges and the permittivity, and pydefect 0.10.1 for the correction", "known_error": "Twenty-nine levels of Ti to Cu, nearly all in tetrahedral semiconductors, were 0.2 eV from measured ones on average, but both in gaps of over 3.5 eV were 0.8 too high; formation energies were 0.5 eV off for Schottky and Frenkel pairs, nearly all in halides, and a like calculation of neutral oxygen vacancies was 0.8 eV off; those tests had no larger supercell. All those tests but the oxygen vacancies' had VASP's energies for the supercells, and not our DFT code's. The cells weren't relaxed again in our DFT code, which would usually change the energies only slightly. A capture's relaxation and emission peak are more sensitive to that."}, "notes": ["Charges from +3 to −3 were calculated, in a supercell of 96 atoms whose images lie 10.4 Å apart. There, at one mean-value k-point, away from Γ, VASP relaxed 83 defect structures with PBEsol, and then, with r²SCAN, the best at each charge that the defect held. A relaxation stops, often at its first step in the second functional, once it is predicted to gain under 4 meV more in the first or 8 meV in the second, and that gain is counted. One that runs out of steps may have up to 50 meV left. The size correction (after Kumagai and Oba) uses a static permittivity of 19 to 33 by axis.", "Where Ni has a partly filled d or f shell, its levels are less sure, since r²SCAN misplaces such a shell.", "N₂ and O₂ are taken as no richer than at 1000 K and 1 bar, and all else is at 0 K.", "No charge more positive than +3 was calculated, though it may reach one, so a level may be missing, and the formation energy too high. Only the nearest neighbours are listed, so longer bonds may be left out. In such a compound of Ta, HSE06's gap may be too wide as well as too narrow, and the levels' depths err with it. The edges' error also passes into the formation energies of charged states, and of those with a shallow or localised carrier.", "The remaining notes are on the crystal's structure and ground state.", "The gap in r²SCAN is typically 20 to 30% too narrow, by our tests."], "caution": "The crystal's structure or ground state is in some doubt; see the notes after the results.", "values": {"host_band_gap_eV": 3.12, "stable_charges": [3, 2, 1, -2, -3], "further_charges_may_be_stable": true, "transition_levels": [{"charges": "+3/+2", "above_valence_band_eV": 1.04, "below_conduction_band_eV": 2.09}, {"charges": "+2/+1", "above_valence_band_eV": 1.37, "below_conduction_band_eV": 1.75}, {"charges": "+1/-2", "above_valence_band_eV": 1.57, "below_conduction_band_eV": 1.56}, {"charges": "-2/-3", "above_valence_band_eV": 1.99, "below_conduction_band_eV": 1.13}], "formation_energy_with_fermi_level_at_valence_band_top_eV": {"+3": 2.42, "+2": 3.46, "+1": 4.83, "0": 6.62, "-1": 8.01, "-2": 9.53, "-3": 11.53}, "formation_energy_with_fermi_level_in_mid_gap_eV": 6.4, "growth_for_these_energies": {"favours_the_defect": "most", "chemical_potentials_from_elements_at_0_K_eV": {"Ni": 0.0, "Ta": -1.97}, "in_equilibrium_with": ["N₂ gas at 1000 K and 1 bar", "elemental Ni", "solid Ta₂O₅ (structure by analogy)"]}, "unpaired_electrons": {"+3": 0, "+2": 1, "+1": 2, "-2": 3, "-3": 2}, "capture_of_a_carrier": {"charge_before": 2, "captures": "electron", "zero_phonon_line_eV": 1.75, "relaxation_energy_eV": 0.5, "mean_phonon_energy_meV": 78, "huang_rhys_factor": null, "classical_barrier_to_nonradiative_capture_eV": null, "emission_peak_if_radiative_eV": 1.25, "emission_width_at_300_K_eV": 0.49}}, "structure": {"cell": {"a": 4.972, "b": 5.035, "c": 5.186, "beta": 99.64}, "sites": [["Ta", "4e", 0.207, 0.0453, 0.2839], ["O", "4e", 0.4378, 0.1742, 0.653], ["N", "4e", 0.0557, 0.744, 0.5211]], "relaxed_in": "r²SCAN", "starting_structure": "a measured one from the Crystallography Open Database"}, "ground_state": {"method": "r²SCAN", "program": "our DFT code", "energy_above_hull_meV_per_atom": 0, "magnetic_order": "none"}, "notes_on_the_results": {"notes": ["Aligned by the mean electrostatic potential, HSE06's valence-band top lies 0.54 eV below r²SCAN's, and its conduction-band bottom 0.26 eV above r²SCAN's, whose gap is 2.33 eV with the supercell's settings. These values leave out spin–orbit coupling, which hardly changes the ground state's gap. Unless it is said below, a deep level stays put while those edges move, so its depth changes by that edge's shift.", "The formation energies and levels are from single points in our DFT code with r²SCAN, at the same k-point, on the structures that VASP relaxed: the perfect cell's and the defect's at charges of +3, +2, +1, 0, −1, −2 and −3, and also as the trapped hole distorts it. The elements' energies are our DFT code's too, as the chemical potentials are. The structures, the spins, the orbitals that decide which states count, the changes in the larger supercell and the relaxation that follows a capture are VASP's. So are r²SCAN's own gap and band edges above.", "With r²SCAN, VASP also relaxed the states that are stable or nearly so in a larger supercell, of 192 atoms whose images lie 13.1 Å apart, and corrected them likewise. That changed their energies by +0.22 eV at +3, +0.08 eV at +2, +0.04 eV at +1, +0.03 eV at 0, +0.04 eV at −1, +0.06 eV at −2 and +0.06 eV at −3. The results include those changes, while the structures, the relaxation that follows a capture and any other state's energy are the first cell's. Counting from the valence-band top, the first cell alone gave (+3/+2) at 1.18 eV; (+2/+1) at 1.42 eV; (+1/−2) at 1.56 eV; (−2/−3) at 1.99 eV. A still larger cell might move (+3/+2) by up to as much again, either way.", "The level (+1/−2) takes more than one electron at once (negative U), and there the charge 0 lies 0.22 eV higher and −1 lies 0.04 eV higher.", "At a charge of −3, with two unpaired electrons and 82% of the atoms' spin on one Ni, it has 3 O at 1.95 to 2.24 Å and 3 N at 2.02 to 2.23 Å, where Ta had 3 O at 2.01 to 2.16 Å and 4 N at 2.05 to 2.17 Å (of which 1 N is now 2.65 Å away), and lies 0.3 Å off the site. At a charge of −2, with three unpaired electrons and 63% of the atoms' spin on one Ni, it has 3 O at 2.04 to 2.15 Å and 4 N at 2.09 to 2.26 Å, where Ta had 3 O at 2.01 to 2.16 Å and 4 N at 2.05 to 2.17 Å. At a charge of +1, with two unpaired electrons and 67% of the atoms' spin on one Ni and one N, it has 3 N at 1.82 to 2.06 Å and 3 O at 1.88 to 2.20 Å, where Ta had 3 O at 2.01 to 2.16 Å and 4 N at 2.05 to 2.17 Å (of which 1 N is now 2.57 Å away), and lies 0.5 Å off the site, and one N atom has moved 1.2 Å off its site, and two N have formed a bond of 1.35 Å. At a charge of +2, with one unpaired electron and 73% of the atoms' spin on two N and one Ni, it has 3 N at 1.82 to 1.94 Å and 3 O at 1.89 to 2.16 Å, where Ta had 3 O at 2.01 to 2.16 Å and 4 N at 2.05 to 2.17 Å (of which 1 N is now 2.54 Å away), and lies 0.5 Å off the site, and one N atom has moved 1.1 Å off its site, and two N have formed a bond of 1.30 Å. At a charge of +3, it has 3 N at 1.83 to 1.94 Å and 3 O at 1.89 to 2.12 Å, where Ta had 3 O at 2.01 to 2.16 Å and 4 N at 2.05 to 2.17 Å (of which 1 N is now 2.55 Å away), and lies 0.5 Å off the site, and one N atom has moved 1.2 Å off its site, and two N have formed a bond of 1.23 Å.", "At a charge of +2 the defect can capture an electron from the conduction-band bottom, which frees 1.75 eV. The atoms then move, and give 0.50 eV to phonons, so the emission peaks at 1.25 eV. Of that relaxation, 0.15 eV is the correction for the cell's size, mostly for the ions' polarisation beyond it. The motion and its forces are only those within the cell. By the forces that set off that motion, the phonons' mean energy is 78 meV. That makes the band 0.47 eV wide at half its height in the cold, and 0.49 eV at 300 K. The classical barrier to capture and the Huang–Rhys factor are too sensitive to the small forces that were left on the initial structure to be given. Any error in HSE06's gap passes into these energies. Stiff modes rule the phonons' mean energy, so a Huang–Rhys factor made from it would be a lower bound. This isn't the light of a transition within Ni's own d or f shells, which wasn't calculated. In our tests in GaN, this method's emission peaks were 0.15 to 0.9 eV too low.", "The remaining notes are on the crystal's structure and ground state.", "Only estimates put some other structures of this formula higher, so one may still be lower. They rest partly on a stored DFT result in ABINIT's r²SCAN, shifted by a fit to the scale of our DFT code's r²SCAN, and partly on a structure that a learned potential relaxed, and DFT didn't."]}, "run_times": {"this_property": ["Our DFT code, r²SCAN single point, 10 runs: from 8 s (12 atoms, 80 k-points) to 1.7 min (96 atoms, 1 k-point, spin-polarised, charged cell) on 4 vCPUs, summing to 9.4 min.", "Our DFT code, HSE06 single point with band energies (12 atoms, 80 k-points, bands at 5 k-points): 49 s on 16 vCPUs (AMD EPYC).", "Our DFT code, r²SCAN single point with band energies, 2 runs (12 atoms, 160 k-points): 14 s (bands at 4 k-points) and 15 s (bands at 18 k-points) on 4 vCPUs.", "Our DFT code, r²SCAN DFPT Γ-point phonons, permittivity and Born charges with their ground state (12 atoms, 120 k-points, further k-points of its own for the field's response): 18 s on 16 vCPUs (AMD EPYC).", "pydefect, finite-size charge corrections, 107 runs: 2 to 5 s each on 4 vCPUs, summing to 4.6 min.", "Its runs, timed or not, include those on the perfect crystal, and any on an element, but not those behind its hull of competing phases."]}}